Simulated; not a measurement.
{"film": "amorphous In–Si oxide (In:Si = 14:1)", "defect": "one added H", "series": "Added H atoms in amorphous In–Si oxide (In:Si = 14:1), from site to site", "method": "Plane-wave PAW DFT in our DFT code, at the one k-point (¼, ¼, ¼) and at the film's own fixed lattice. r²SCAN found the structures, with the middle of a smooth cutoff at 330 eV in the searches and then at 540 eV. HSE06, DD-PBE0 and HISS are single points at those structures, at 510 eV. DD-PBE0 has 1/ε∞ = 0.252 of exact exchange, by the film's calculated ε∞, and HISS is a double range-separated hybrid. An even number of electrons was relaxed without spin, and then tested for a lower magnetic state in r²SCAN, but in the hybrids only at saddles with a narrow gap. \"HSE06, relaxed\" is no single point, but has each structure converged again in HSE06. At each charge DFT relaxed starting structures about the site, and for a full shell that stayed there a learned potential proposed more. The lowest form at the site was taken, which needn't be the lowest in the cell. Where hops were searched, it then settled, step by step, into any lower minimum that it reaches with its electrons kept, either over less than 0.2 eV or, if that minimum is no hop away, by a way no higher than its lowest hop. Values are for the settled form unless they say otherwise. H was searched throughout one sphere, of radius 3.5 Å about an O, so its forms lie at different places. At +1 it's a hydroxyl. At −1 it was searched as H⁻ on metal, and separately as a hydroxyl beside two electrons that metals trap within 4.2 Å of the H, and a level takes the lower of those in each method unless it says otherwise. That second search mostly began by drawing two metals together as the O between them made way, or by making room for a lone pair on any Sn, Sb or Ge. It had no learned potential, hops or settling, so how fast its form arises is unknown, and charge 0 wasn't started from it. A formation energy has the Fermi level at the conduction edge, counts O from ½O₂ and H from ½H₂ at rest, and has Kumagai and Oba's correction for a charge's images. A level (q/q′) is the Fermi level at which those charges tie. Levels are counted from the same method's conduction edge in the perfect cell, with its atoms at rest, so a negative one is in the gap and a positive one in the band. That edge is at Γ, from a 2×2×2 mesh. Electrons that spread over more than a quarter of the atoms are the band's, and give no value. Atoms' shares and charges, lengths and harmonic wavenumbers are r²SCAN's. A free energy adds the ideal gas and three modes for each atom that comes or goes, and no other change in the film's vibrations or edges. To see whether the glass itself had relaxed, each full shell's form was undone, with any missing O put back in the best of up to 25 holes. A form one hop away wasn't, and may include such a gain. It's the end of one of the lowest few hops, and others may end lower. A metal counts as bonded to O and to H within 2.65 and 2.45 Å for In and 2.15 and 1.95 Å for Si. A bond to O is broken or made if it passes that by 0.15 Å on both sides. Coordinates are in Å from the O, the vacant site, the H or the middle of two H.", "film's_making": "The film is modelled by 6 cubic and periodic cells of 152 atoms, with no surface and no hydrogen of their own. They're fully oxidised (In at +3, Si at +4), so no cation dopes them, and they have no carriers. A learned potential cooled each from a melt, at 30 K/ps from 1,900 to 700 K, at no pressure. Its cations began mixed at random, and cells so small can't show whether they would separate. 1 more of this film's cells was dropped for beginning to crystallise. r²SCAN relaxed the cells to zero pressure, though a cube keeps a shear stress, mostly of 1 to 2 GPa, and aged them: it put a vacancy (neutral, and +2) or a proton at each O, or a hydride beside each metal atom, relaxed, undid that and relaxed again, and kept forms that were over 0.04 eV lower with no O–O or metal–metal bond. A wider search can still find lower ones. A sputtered or ALD film isn't made so, and its structure may differ.", "known_errors": "A random sample of defects was repeated, across some tens of amorphous oxides of In or Sn with various other cations. At the same structures, 34 r²SCAN levels differed in VASP by 0.03 eV, and 70 formation energies by 0.05 (root mean squares; 2 and 4% of the gap). From each method's conduction edge, 136 levels lay on average 0.53 eV higher in r²SCAN than in the RPA with G₀W₀'s edge, and 0.38 higher in HSE06 (20 and 14% of G₀W₀'s gap). DD-PBE0's and HISS's differed from the RPA's by 2 and 4% of it (root mean squares), though their gaps are 19 and 23% wider. None of those was a one-electron level, or that of a hydroxyl's own search. At 16 sites in ten oxides with other cations than In, Ga and Zn, about 50% more starts were added to r²SCAN's search for a hydroxyl at −1. Fourteen kept their energy within 0.05 eV. One came out 0.09 eV higher, and one 0.74 lower, which lowers its level by about a third of r²SCAN's gap. The following tests are of the same methods in amorphous In–Ga–Zn oxides. At 34 sites r²SCAN's search was repeated with twice the effort and another seed. Of their 60 forms, 49 kept their energy within 0.05 eV. Seven came out lower, by up to 0.4 eV (about 30% of r²SCAN's gap), and four higher, by up to 0.75. Forms in five compositions were relaxed again in cells eight times as large, in r²SCAN at the lower cutoff and with no new search. Some bare vacancies then gave their electrons to the band, and fell by 0.4 to 1.5 eV (30% of r²SCAN's gap or more), so the small cell can hold forms that a film wouldn't. They were all three neutral ones whose filled level lay within 0.3 eV of the conduction edge, three of 13 from there to 0.7, and seven of nine at +1 within 0.6, but none of 13 deeper forms. With electrons kept at the defect, 39 levels moved by 0.05 eV (root mean square; 4% of that gap), and 81 formation energies by 0.06, but 20 others, in which more than five atoms move over 0.5 Å, by 0.18 (15%). Those tests were made before the hydroxyl was searched at −1. With about twice the starts its energy stayed within 0.05 eV at 17 of 24 sites, fell at six, by up to 0.3 eV (about 25% of r²SCAN's gap), and rose at one, by 0.4. A site then also starts from the whole cell's other minima, which lowered about one in eight, by a median of 0.3 eV and up to 1.2. Others may be missed by as much. In cells eight times as large, 20 forms with two electrons trapped beside one H were relaxed again too. Five of the nine whose filled level lay over r²SCAN's conduction edge or within 0.3 eV of it gave them to the band, but none of 11 deeper ones. With their electrons kept, their levels moved by 0.05 eV (root mean square; 3% of r²SCAN's gap). With the hydroxyl, 13 r²SCAN levels differed in VASP by 0.02 eV (2% of the gap), and 11 lay on average 0.57 eV over the RPA's, HSE06's 0.36 over, DD-PBE0's 0.04 under and HISS's 0.06 over (19, 12, 1 and 2% of G₀W₀'s gap). The correction for images puts its whole charge at the H, which by a model of two point charges lowers its level by about 0.02 eV.", "lab_check": "Nothing that this method gives for defects in this film has been checked against measurements. Against six measured amorphous oxides with Sn or Mg, HSE06's gaps were on average 31% too narrow, and HISS's and DD-PBE0's 12 and 15% off (root mean squares). What follows is of the same method in oxides of In, Ga and Zn alone. We found no measured thermodynamic level or formation energy of this defect in an amorphous film, so those and their trends with composition are unchecked. r²SCAN and HSE06 make H a shallow donor in crystalline ZnO, In₂O₃ and β-Ga₂O₃, as H or muonium is observed to be, while DD-PBE0 and HISS put its (+1/−1) level 0.3 eV under β-Ga₂O₃'s conduction edge. In dense amorphous InGaZnO₄ each method makes the lowest H⁺ stabler than the lowest H⁻ up to the conduction edge, in all eight cells, and in HSE06 no neutral atom was stable at any of 58 sites, as measured carriers and muons imply. A hydroxyl beside two trapped electrons, which was searched after that check, is stabler than the cell's lowest H⁺ at the edge in one of them in DD-PBE0 and HISS, and in none in r²SCAN or HSE06. With no bar set, H⁻'s filled level there (at the 50 or so sites where it stood out from the valence band) was on average 27% shallower in HSE06 than a measured state that grows with H but may be OH's, and 3 to 6% deeper in HISS and DD-PBE0. Five of hydrogen's harmonic wavenumbers in crystalline ZnO and In₂O₃ were 5.3% from measured ones in r²SCAN (root mean square, with the stretches' anharmonicity taken out), which just misses our bar of 5%. HSE06's gap of amorphous InGaZnO₄ is 21% under measured ones, and DD-PBE0's and HISS's are 8 to 9% over.", "cell": {"atoms": "In56 Si4 O92", "side_Å": 12.58, "film's_density_g/cm³": 6.66}, "site": "cell 4, site 97, an O that was chosen at random, apart from its cell's others", "cell's_gap_eV": {"r²SCAN": 1.28, "HSE06": 2.23, "DD-PBE0": 2.94, "HISS": 3.17, "HSE06, relaxed": 2.29}, "calculated_static_permittivity_in_the_correction": 15.2, "charges": [{"charge": "+1", "starting_structures": "57, of which 18 went to another place or bonding", "hydrogen_is": "a hydroxyl", "hydrogen": [{"nearest_O_Å": 0.99, "next_O_Å": 1.92, "between_those_O_Å": 2.89, "nearest_O's_metals": "In at 2.20 Å (5 O), In at 2.21 Å (6 O), In at 2.27 Å (6 O)", "Bader_charge_e": 0.6}], "from_the_chosen_site_Å": 2.01, "film's_change": {"furthest_move": "O by 1.29 Å", "move_over_0.5_Å": "3 O", "bonds_broken": "5 In–O", "bonds_made": "3 In–O"}, "atoms_within_3.5_Å_xyz": "H 0.00 0.00 0.00; O 0.83 -0.35 0.41; O -1.53 1.00 -0.59; O -1.10 -2.19 -0.20; In 0.79 0.85 2.26; O -1.18 0.00 2.33; In 0.96 -2.43 -0.29; In 2.36 1.09 -0.45; O 1.35 0.70 -2.20; O 1.00 2.40 0.64; In -2.22 -0.83 -1.42; In -0.88 3.02 -0.43; In -1.61 -2.09 1.83; In -2.76 1.09 1.29; O -0.99 -0.90 -3.19; O 3.25 -0.92 -0.88", "H's_wavenumbers_cm⁻¹": [3272, 1144, 930], "formation_energy_eV": {"r²SCAN": -1.35, "HSE06": -1.18, "DD-PBE0": -0.87, "HISS": -0.8, "HSE06, relaxed": -1.15}, "of_which_the_images'_correction_in_r²SCAN_eV": 0.08}, {"charge": "0", "searched_without": "any start from the hydroxyl beside trapped electrons, which with one electron may be a form too, and the lowest", "starting_structures": "2, of which 2 gave electrons to the conduction band", "no_form": "r²SCAN found none here, and the hybrids weren't tried."}, {"charge": "−1", "searched_as": "H⁻ on metal", "starting_structures": "45, of which 6 went to another place or bonding and 12 gave electrons to the conduction band", "hydrogen_is": "H on metal", "hydrogen": [{"nearest_O_Å": 2.311, "its_metals": "In at 1.86 Å (6 O), In at 1.90 Å (5 O)", "Bader_charge_e": -0.43}], "from_the_chosen_site_Å": 4.75, "film's_change": {"furthest_move": "O by 0.47 Å"}, "atoms_within_3.5_Å_xyz": "H 0.00 0.00 0.00; In 0.93 -0.29 1.59; In 0.96 0.53 -1.56; O -1.61 -0.27 1.64; O -0.34 2.24 -0.96; O 2.47 0.61 0.04; O 1.19 -1.48 -1.89; O 0.73 -2.48 0.84; O -1.99 -1.65 -0.85; Si -2.38 -1.37 0.74; In -0.51 2.77 1.05; O 0.76 1.63 2.43; In -0.01 -2.97 -1.11", "H's_wavenumbers_cm⁻¹": [1478, 1136, 696], "highest_filled_Kohn–Sham_level_with_over_8%_on_H,_where_near_or_over_the_valence_edge_eV": {"r²SCAN": -0.83, "HSE06": -1.58, "DD-PBE0": -2.27, "HISS": -2.35, "HSE06, relaxed": -1.65}, "formation_energy_eV": {"r²SCAN": 1.69, "HSE06": 1.53, "DD-PBE0": 1.22, "HISS": 1.1, "HSE06, relaxed": 1.5}, "of_which_the_images'_correction_in_r²SCAN_eV": 0.09, "to_add_for_a_free_energy_eV": {"for its H, against 0.05 bar of H₂": {"100 °C": 0.32, "250 °C": 0.44}}}, {"charge": "−1", "searched_as": "a hydroxyl beside two trapped electrons", "starting_structures": "92, of which 74 gave electrons to the conduction band, 2 trapped their charge elsewhere in the film and 1 went to another place or bonding", "hydrogen_is": "a hydroxyl", "hydrogen": [{"nearest_O_Å": 0.969, "next_O_Å": 2.18, "between_those_O_Å": 2.71, "nearest_O's_metals": "In at 2.15 Å (6 O), In at 2.26 Å (6 O), In at 2.36 Å (6 O)", "Bader_charge_e": 0.57}], "trapped_electrons": {"of_the_highest_filled_level": "In with 3 O has 20% (and gains 0.70 e), In with 4 O has 12% (and gains 0.40 e)", "closest_of_those_metals": "In–In at 2.84 Å, against 3.39 in the perfect film"}, "from_the_chosen_site_Å": 2.2, "film's_change": {"furthest_move": "O by 2.88 Å", "move_over_0.5_Å": "5 O and 2 In", "bonds_broken": "10 In–O", "bonds_made": "11 In–O"}, "atoms_within_3.5_Å_xyz": "H 0.00 0.00 0.00; O -0.60 0.50 -0.57; O -0.60 0.00 2.10; O 1.48 -1.22 1.11; O -0.41 -2.33 -0.58; In -1.66 -0.99 -1.71; In 1.53 0.65 2.08; In -2.24 0.97 1.07; O 1.66 2.08 0.39; In -0.79 -2.13 1.46; In -0.18 2.71 -0.76; In 1.78 -2.36 -0.59; O -1.22 2.76 1.03; O -3.19 -0.66 0.01; In 2.82 1.21 -1.22; O -1.13 2.12 -2.48", "H's_wavenumbers_cm⁻¹": [3647, 963, 704], "trapped_electrons'_Kohn–Sham_level_eV": {"r²SCAN": -0.46, "HSE06": -1.02, "DD-PBE0": -1.69, "HISS": -1.58, "HSE06, relaxed": -1.12}, "formation_energy_eV": {"r²SCAN": 1.21, "HSE06": 1.0, "DD-PBE0": 0.69, "HISS": 0.7, "HSE06, relaxed": 0.98}, "of_which_the_images'_correction_in_r²SCAN_eV": 0.06, "relaxed_at_+1,_in_r²SCAN_at_the_lower_cutoff": {"over_the_form_given_at_+1_eV": 1.65, "film's_furthest_atom_from_its_first_place_Å": 2.83}}], "level_(+1/−1)_from_the_conduction_edge_eV": {"r²SCAN": 1.28, "HSE06": 1.09, "DD-PBE0": 0.78, "HISS": 0.75, "HSE06, relaxed": 1.07}, "that_level_with_each_form_at_−1_eV": {"searched as H⁻ on metal": {"r²SCAN": 1.52, "HSE06": 1.35, "DD-PBE0": 1.04, "HISS": 0.95, "HSE06, relaxed": 1.33}, "searched as a hydroxyl beside two trapped electrons": {"r²SCAN": 1.28, "HSE06": 1.09, "DD-PBE0": 0.78, "HISS": 0.75, "HSE06, relaxed": 1.07}}, "stable_charge_at_the_conduction_edge,_before_any_hop": {"r²SCAN": "+1", "HSE06": "+1", "DD-PBE0": "+1", "HISS": "+1", "HSE06, relaxed": "+1"}, "those_methods_agree_on_it": true, "notes": ["At charge +1, the film doesn't go back once the defect is undone, but in r²SCAN stays 0.26 eV over where it began.", "In the first form at −1, it settled outside the places or the bonding that were searched, and the values are for where it went.", "In the second form at −1, the film doesn't go back once the defect is undone, but in r²SCAN stays 1.98 eV over where it began."], "note_on_the_runs": "A run of rough relaxations has up to four, with the time of all and the steps of the longest.", "run_times": ["rough r²SCAN relaxations of a search, in our DFT code, 61 runs (152 to 153 atoms): 68 to 2,170 s each on 4 vCPUs (AMD EPYC, Intel Xeon).", "relaxations with a learned potential, and not DFT, 2 runs (153 atoms): 5 to 7 s each on one shared H100.", "r²SCAN relaxation and single point, in our DFT code, 6 runs (152 to 153 atoms): 126 to 409 s each on 8 vCPUs (AMD EPYC, Intel Xeon).", "single points in HSE06, DD-PBE0, HISS, with the search for lower states, in our DFT code, 4 runs (152 to 153 atoms): 36 to 48 s each on one H100.", "HSE06 relaxation and single point, in our DFT code, 4 runs (152 to 153 atoms): 20 to 27 s each on one H100.", "r²SCAN force constants by finite differences, in our DFT code, 3 runs (153 atoms): 253 to 753 s each on 8 vCPUs (AMD EPYC, Intel Xeon).", "the molecule H₂ in each method, in our DFT code (2 atoms): 55 s on one H200.", "single points in r²SCAN, HSE06, DD-PBE0, HISS, with the search for lower states, in our DFT code (152 atoms): 101 s on one H100.", "single points in HSE06, with the search for lower states, in our DFT code (152 atoms): 33 s on one H100."]}